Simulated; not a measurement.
{"reaction": "LaCp2(SiH3) → LaCp2 + SiH3", "what": "Loss of SiH3 from bis(cyclopentadienyl)(silyl)lanthanum as a radical, in the gas", "ligands": {"Cp": "cyclopentadienyl", "SiH3": "silyl"}, "about": "Each species is calculated as one uncharged molecule in vacuum, in its lowest form found, whatever its form in a real solid, liquid or vapour. Molecules are chosen to fill series, and some have never been made.", "series": ["Loss of SiH3 from MCp2(SiH3) as a radical, in the gas", "Loss of X from LaCp2X as a radical, in the gas", "Loss of SiH3 from La(SiH3)Z2 as a radical, in the gas"], "method": {"program": "The DFT code, in Gaussian basis sets, with all electrons and scalar relativity (X2C).", "structures": "Shapes, conformers and spins were searched with the learned potential OrbMol-v2. The lowest few of each spin were then relaxed in PBE0-D3(BJ), which also gave the harmonic vibrations. That used x2c-TZVPPall on C and H, and the energies' basis on other atoms.", "energies": "Single points on those structures, each with a search for lower electronic states, in x2c-TZVPPall (quadruple zeta from K on) with added diffuse functions, and with no counterpoise correction. Open shells are unrestricted, and so is a singlet where that lowers it. Each species has the spin that is lowest in ωB97M-V, which is the main method. ωB97M(2) is a double hybrid. Its second-order term can fail badly for a partly filled d shell, above all in the first row.", "CCSD(T)": "On restricted Hartree–Fock orbitals, in x2c-TZVPPall, plus MP2's change on going to x2c-QZVPPall with added diffuse functions. Hf to Hg instead have cc-pwCVTZ-PP and cc-pwCVQZ-PP, with core potentials. The valence is correlated, with any shells just under it, and the rest is frozen. It isn't extrapolated to a complete basis.", "thermal_terms": "An ideal gas at 1 bar, of rigid rotors with PBE0-D3(BJ)'s unscaled harmonic vibrations. The entropy of modes under about 100 cm⁻¹ is damped by Grimme's formula. Only one conformer counts, so entropies and free energies of floppy molecules are rough. All the methods share these terms, and the spin–orbit shift.", "charges_and_bond_orders": "Intrinsic charges and spin populations come from the DFT code's own form of intrinsic atomic orbitals, and bond orders are Wiberg–Mayer indices in similar orbitals.", "spin_orbit_coupling": "Its shift is that of self-consistent two-component PBE0, in a triple-zeta basis with spin–orbit core potentials on heavy atoms. A light degenerate radical has its first-order lowering instead, and a free F, Cl or Br atom has its hydride's shift plus that lowering (an atom's from the DFT code's built-in PBE atom)."}, "check_against_measurements": "This reaction counts as unchecked, as the check had too few cases like it. On 30 measured transition metals' bond enthalpies (nearly all to F, Cl or methyl, and none of them to Zr or Hf), ωB97M-V is off by a mean of 18 kJ/mol (4.8%), and passes the marks that were set beforehand.", "check_of_the_search": "Of 139 random reactions that were searched again, with 2.5 times the effort and other random starts, 0 of 263 species and 2 of 32 saddles came out over 4 kJ/mol lower. The largest fall in a barrier was 41 kJ/mol (13%). The reaction enthalpies moved by a mean of 0.1 kJ/mol (0.04%). That leaves out 1 whose repeat hadn't ended.", "doubts": ["Some of these results are doubtful; see the notes after them."], "products_less_reactants": {"enthalpy_at_298_K_kJ_per_mol": {"ωB97M-V": 263.4, "PBE0-D3(BJ)": 247.7, "r²SCAN-D4": 233.3, "ωB97M(2)": 252.7, "CCSD(T)": 261.3}, "its_parts_kJ_per_mol": {"ωB97M-V electronic energy": 269.6, "spin–orbit shift": -0.1, "PBE0-D3(BJ) zero-point energy": -6.7, "heating to 298 K": 0.6}, "ωB97M-V_Gibbs_energy_at_1_bar_kJ_per_mol": {"298 K": 216, "500 K": 182, "700 K": 149}, "D3(BJ)_dispersion's_part_of_PBE0's_value_kJ_per_mol": 13.9}, "the_broken_bond_in_PBE0-D3(BJ)": {"ligand": "SiH3", "distances_Å": {"La–Si": 3.037}, "bond_order": 0.8, "relaxed_force_constant_N_per_m": 71, "ligand's_intrinsic_charge_e": -0.41, "ligand's_Bader_charge_e": -0.6, "electronic_energy_to_part_the_unrelaxed_fragments_kJ_per_mol": 268, "their_relaxation_afterwards_kJ_per_mol": {"the rest": -1, "the ligand": -14}}, "ceilings_on_the_rate": {"method": "A rough ceiling, as no path was searched: the equilibrium constant, times the rate at which the two products would rejoin if every collision of hard spheres 5 Å across did so, and at most kT/h. A barrier to rejoining, a change of spin or the need to line up makes the real rate lower, perhaps by powers of ten. It's the forward rate alone, in the high-pressure limit, so a small molecule at a reactor's pressure can be far slower, and a surface far faster. The rates aren't checked against measurements, and an error of 10 kJ/mol changes one 8-fold at 300 °C. The methods share their entropies, whose error can be tenfold too, and isn't in the spread.", "200 °C": {"log10_of_the_rate_per_s": {"ωB97M-V": -10.7, "PBE0-D3(BJ)": -9.0, "r²SCAN-D4": -7.4, "ωB97M(2)": -9.5, "CCSD(T)": -10.5}, "spread_across_methods_in_powers_of_ten": 3.3, "in_ωB97M-V": {"set_by": "the products' parting", "ΔH_kJ_per_mol": 261, "log10_of_the_prefactor_of_exp(−ΔH/RT)_per_s": 18.1}}, "300 °C": {"log10_of_the_rate_per_s": {"ωB97M-V": -5.6, "PBE0-D3(BJ)": -4.2, "r²SCAN-D4": -2.9, "ωB97M(2)": -4.7, "CCSD(T)": -5.5}, "spread_across_methods_in_powers_of_ten": 2.7, "in_ωB97M-V": {"set_by": "the products' parting", "ΔH_kJ_per_mol": 260, "log10_of_the_prefactor_of_exp(−ΔH/RT)_per_s": 18.0}}, "400 °C": {"log10_of_the_rate_per_s": {"ωB97M-V": -2.1, "PBE0-D3(BJ)": -0.9, "r²SCAN-D4": 0.2, "ωB97M(2)": -1.3, "CCSD(T)": -1.9}, "spread_across_methods_in_powers_of_ten": 2.3, "in_ωB97M-V": {"set_by": "the products' parting", "ΔH_kJ_per_mol": 258, "log10_of_the_prefactor_of_exp(−ΔH/RT)_per_s": 18.0}}}, "species": [{"species": "LaCp2(SiH3)", "name": "bis(cyclopentadienyl)(silyl)lanthanum", "formula": "C10H13LaSi", "spin": "singlet", "starts_relaxed": {"by the learned potential": 32, "by DFT, until clearly higher": 3}, "in_PBE0-D3(BJ)": {"bonds_to_the_centre": [{"ligand": "Cp", "count": 2, "binds": "by 5 of its 5 possible donor atoms", "distances_Å": {"La–C": [2.744, 2.75, 2.775, 2.779, 2.789]}, "sum_of_those_bonds'_orders": 1.21, "ligand's_intrinsic_charge_e": -0.3}, {"ligand": "SiH3", "count": 1, "distances_Å": {"La–Si": 3.037}, "bond_order": 0.8, "relaxed_force_constant_N_per_m": 71, "ligand's_intrinsic_charge_e": -0.41}], "angles_degrees": {"Cp–La–Cp": [130], "Cp–La–Si": [99]}, "centre's_charge_e": {"intrinsic": 1.01, "Bader": 1.76}, "dipole_moment_D": 5.97, "highest_filled_level_eV": -5.58, "orbital_gap_eV": 3.95, "zero_point_energy_kJ_per_mol": 498.8, "entropy_at_298_K_J_per_mol_K": 498, "strongest_harmonic_infrared_bands_[cm⁻¹,km/mol]": [[792, 296], [801, 116], [847, 284], [941, 66], [2100, 486]], "atoms_Å": "La 0.000 0.000 0.000; C 0.858 1.204 -2.365; C 0.886 -0.180 -2.627; C 1.902 -0.748 -1.831; C 2.510 0.285 -1.088; C 1.862 1.492 -1.416; H 0.200 1.923 -2.834; H 0.253 -0.710 -3.322; H 2.175 -1.793 -1.810; H 3.336 0.172 -0.401; H 2.114 2.471 -1.032; C 1.158 -1.918 1.573; C 1.370 -0.712 2.275; C 0.124 -0.277 2.772; C -0.854 -1.210 2.373; C -0.217 -2.227 1.635; H 1.920 -2.513 1.091; H 2.323 -0.227 2.431; H -0.045 0.604 3.376; H -1.910 -1.166 2.600; H -0.695 -3.095 1.208; Si -1.915 -1.883 -1.417; H -3.094 -2.409 -0.640; H -1.197 -3.145 -1.819; H -2.536 -1.433 -2.714"}}, {"species": "LaCp2", "name": "bis(cyclopentadienyl)lanthanum", "formula": "C10H10La", "spin": "doublet", "⟨S²⟩_in_ωB97M-V": 0.751, "starts_relaxed": {"by the learned potential": 32, "by DFT, until clearly higher": 2}, "in_PBE0-D3(BJ)": {"bonds_to_the_centre": [{"ligand": "Cp", "count": 1, "binds": "by 5 of its 5 possible donor atoms", "distances_Å": {"La–C": [2.745, 2.759, 2.76, 2.773, 2.783]}, "sum_of_those_bonds'_orders": 1.26, "ligand's_intrinsic_charge_e": -0.35}, {"ligand": "Cp", "count": 1, "binds": "by 5 of its 5 possible donor atoms", "distances_Å": {"La–C": [2.728, 2.752, 2.758, 2.793, 2.802]}, "sum_of_those_bonds'_orders": 1.25, "ligand's_intrinsic_charge_e": -0.35}], "angles_degrees": {"Cp–La–Cp": [129]}, "centre's_charge_e": {"intrinsic": 0.71, "Bader": 1.33}, "centre's_intrinsic_spin_population": 0.95, "dipole_moment_D": 2.79, "highest_filled_level_eV": -3.16, "orbital_gap_eV": 1.9, "zero_point_energy_kJ_per_mol": 436.6, "entropy_at_298_K_J_per_mol_K": 441, "strongest_harmonic_infrared_bands_[cm⁻¹,km/mol]": [[261, 32], [764, 126], [778, 149], [796, 33], [1033, 91]], "atoms_Å": "La 0.000 0.000 0.000; C 1.328 -2.401 0.289; C 1.629 -1.962 -1.016; C 0.455 -2.049 -1.793; C -0.576 -2.543 -0.972; C -0.040 -2.754 0.316; H 2.026 -2.481 1.109; H 2.596 -1.629 -1.365; H 0.362 -1.790 -2.837; H -1.592 -2.738 -1.283; H -0.574 -3.156 1.167; C 0.038 2.046 -1.839; C -0.129 2.722 -0.611; C 1.061 2.590 0.130; C 1.968 1.827 -0.629; C 1.338 1.495 -1.848; H -0.683 1.994 -2.641; H -1.011 3.268 -0.305; H 1.253 3.006 1.110; H 2.974 1.563 -0.339; H 1.782 0.935 -2.658"}}, {"species": "SiH3", "name": "silyl radical", "formula": "H3Si", "smiles": "[SiH3]", "spin": "doublet", "⟨S²⟩_in_ωB97M-V": 0.751}], "notes_on_the_results": {"doubts": ["CCSD(T) is unsure for LaCp2, whose T1 diagnostic is 0.070."]}, "run_times": ["search over shapes, conformers and spins, with the learned potential OrbMol-v2, 3 runs (4 to 25 atoms): 11 to 203 s each on 4 vCPUs (AMD EPYC).", "PBE0-D3(BJ) relaxations and vibrations, in the DFT code, 2 runs (21 to 25 atoms): 525 to 536 s each on 16 vCPUs (AMD EPYC, Intel Xeon).", "single points in four functionals, with PBE0's charges and bond orders, in the DFT code, 2 runs (21 to 25 atoms): 245 to 377 s each on 16 vCPUs (AMD EPYC).", "PBE0-D3(BJ) relaxations and vibrations, in the DFT code (4 atoms): 9 s on 4 vCPUs (AMD EPYC).", "single points in four functionals, with PBE0's charges and bond orders, in the DFT code (4 atoms): 11 s on 4 vCPUs (AMD EPYC).", "PBE0 single points without and with spin–orbit coupling, in the DFT code, 2 runs (21 to 25 atoms): 37 to 123 s each on 8 vCPUs (AMD EPYC).", "CCSD(T) in a triple-zeta basis, and MP2 in a quadruple-zeta one, in the DFT code (25 atoms): 53 s on one H200.", "CCSD(T) in a triple-zeta basis, and MP2 in a quadruple-zeta one, in the DFT code (21 atoms): 235 s on one H100.", "PBE0 single points without and with spin–orbit coupling, in the DFT code (4 atoms): 4 s on 4 vCPUs (AMD EPYC).", "CCSD(T) in a triple-zeta basis, and MP2 in a quadruple-zeta one, in the DFT code (4 atoms): 4 s on 4 vCPUs (AMD EPYC).", "PBE0-D3(BJ) single points of the two unrelaxed fragments, in the DFT code (21 atoms): 111 s on 8 vCPUs (Intel Xeon)."]}